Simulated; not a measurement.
{"film": "amorphous TiO₂", "guest": "Mo", "charge": "+6", "method": "Plane-wave PAW DFT in our DFT code, at Γ, in fixed periodic cells with one added atom of the guest. Many starts were proposed by a learned potential, and r²SCAN found every structure here, with a cutoff of 330 eV, coarse grids and a held total spin. Energies are single points at those structures, with a free spin and the program's search for lower electronic states, in r²SCAN, r²SCAN+rVV10 and PBEsol at 570 eV, and in HSE06 and DD-PBE0 at 510 eV. (The cutoffs are smooth, and the program's warnings quote their upper ends, 10% higher.) Another method may prefer another site, spin or path than r²SCAN's. DD-PBE0 is PBE0 with 1/ε∞ of exact exchange, here 0.18. A full shell with a wide gap was tested for a magnetic state only in r²SCAN. There is no spin–orbit coupling, and no thermal or zero-point term. A cell's highest filled and lowest empty Kohn–Sham levels are given where they lie at the guest, shifted for its images, which can put them outside the gap.", "cells": "The film is modelled by 6 periodic cells, with no surface, which were chosen from 8 for a low energy and a wide gap. First the learned potential PET-MAD-S 1.6 quenched them from the melt at a median rate of about 50 K/ps, with springs to keep hot anions from pairing. r²SCAN, in an earlier build of our DFT code, then aged each by keeping whichever of over 100 local disturbances lowered it, and r²SCAN+rVV10 relaxed it to zero stress. This record uses 3 of them.", "check_against_measurements": "This film and charge haven't been checked. In the method's main check, which it missed, singly charged ions' barriers in SiO₂ and As₂Se₃ were about a quarter too low. Six looser comparisons were from 56% too low to 31% too high, and four disputed or doubtful measurements were missed by factors of 2 to 9.", "known_errors": "Cells' barriers scatter by a median 21% of their mean. A missed chain leaves a barrier too high, and a missed site too low. Searched twice as hard from another seed, 11 barriers under 2.8 eV moved by a mean of 7% (37% at worst). Higher ones are usually too high: 11 moved by a mean of 12% (39% at worst), mostly downwards. The RPA, at r²SCAN's structures, differed from 113 full shells' barriers by a mean of 4%, and VASP's r²SCAN from 14 barriers by 1%. In cells four times as large, 9 barriers at charge +1 moved by a mean of 1.4%, and 3 other saddles weren't found again. Real films have rarer and deeper traps, and other defects, than a few small cells do.", "film_alone": {"atoms_in_a_cell": {"O": 72, "Ti": 36}, "density_g_per_cm3": 3.83, "r²SCAN_permittivity_at_Γ_as_a_median_of_three_cells": {"static": 33.0, "optical": 5.44}, "gap_at_Γ_eV": {"r²SCAN": 3.01, "r²SCAN+rVV10": 3.01, "PBEsol": 2.63, "HSE06": 4.2, "DD-PBE0": 4.3}}, "definitions": "A cell's barrier is the highest top on the lowest chain of hops found that takes the guest from its lowest site to a site at least 10 Å away, and counts from the lowest site. The search, in r²SCAN, pulled the guest from the low sites in many directions, ran elastic bands between some of them, converged the saddles that mattered, and relaxed to both sides of each. The other methods were run only at the first site and r²SCAN's one or two highest tops, so they can miss their own highest. It's that atom's own barrier, with no field and no other defect. The charge is the whole cell's, and the barrier has no correction for its images. The film's strain energy is that of its atoms as they stand, with the guest taken away, over the untouched film. Its lasting change compares the last site with the first, each emptied and relaxed. Two of the film's atoms count as bonded up to 0.33 Å over their covalent radii's sum, unless both are Si, Ge, B or P and they share two or more N, O or C neighbours. A bond is listed as broken or made only if their distance also changes by over 0.5 Å, and a metal's contacts with metals, Si or Ge aren't listed.", "this_charge's_mean_energy_over_the_stablest_at_mid-gap_eV": {"r²SCAN": 0.0, "HSE06": 0.0}, "mean_barrier_eV": {"r²SCAN": 4.22, "r²SCAN+rVV10": 4.2, "PBEsol": 3.76, "HSE06": 4.33, "DD-PBE0": 4.25}, "methods_spread_percent_of_r²SCAN's": 14, "methods_agree_on_the_cells'_order": true, "rates": {"about": "log₁₀ of the rate a second of such a move, from each method's mean barrier, with an assumed prefactor of 10¹³ a second, no field, and the film and the charge unchanged. An error of 0.2 eV is 1.5 powers of ten at 400 °C.", "100 °C": {"r²SCAN": -44.0, "r²SCAN+rVV10": -43.7, "PBEsol": -37.8, "HSE06": -45.5, "DD-PBE0": -44.4, "r²SCAN's_slowest_and_fastest_cells": [-51.2, -36.1]}, "400 °C": {"r²SCAN": -18.6, "r²SCAN+rVV10": -18.4, "PBEsol": -15.2, "HSE06": -19.4, "DD-PBE0": -18.8, "r²SCAN's_slowest_and_fastest_cells": [-22.6, -14.2]}}, "by_cell": {"cell 1": {"search": "260 pulls and 14 bands met 238 sites and 19 converged saddles, in 16,736 force calls, of which the last 5,143 gained little or nothing.", "barrier_eV": {"r²SCAN": 4.75, "r²SCAN+rVV10": 4.7, "PBEsol": 4.44, "HSE06": 5.03, "DD-PBE0": 4.87, "RPA on r²SCAN's orbitals, at Γ only, with a screening cutoff of 400 eV": 4.62}, "r²SCAN": {"lowest_site": {"film's_bonds_changed": {"broken": {"Ti–O": 11}, "made": {"Ti–O": 12}}, "neighbours_Å": "O 1.68, O 1.81, O 1.89, O 1.93, O 2.20, O 2.30", "guest's_Bader_charge_e": 2.82, "cell's_moment_μB": 0, "lowest_empty_level": {"over_the_film's_valence_edge_eV": 2.12, "share_on_the_guest": 0.39}, "film's_strain_energy_eV": 11.93, "atoms_within_3.6_Å_of_the_guest_xyz": "O -1.55 -0.58 -0.25; O -0.22 1.67 -0.65; O 1.10 -0.53 -1.44; O -0.14 0.39 1.88; O 2.01 -0.29 0.86; O 0.31 -2.25 0.39; Ti 2.30 -1.93 -0.20; O 2.25 2.30 0.00; O -0.74 -2.13 -2.30; O -1.89 -1.57 2.22; Ti -1.80 0.76 2.73; Ti 1.71 -0.03 2.90; O -2.85 1.54 -1.19; Ti 0.85 3.37 -0.46; Ti -1.53 2.33 -2.15; Ti 3.39 0.87 -0.38; Ti 0.88 -1.69 -3.00; Ti -0.50 -2.72 2.25"}, "highest_top": {"distance_from_the_lowest_site_Å": 8.7, "film's_bonds_changed_since_then": {"broken": {"Ti–O": 16}, "made": {"Ti–O": 17}}, "neighbours_Å": "O 1.68, O 1.75, O 2.00, O 2.06, O 2.22, O 2.48, O 2.51", "guest's_Bader_charge_e": 2.74, "cell's_moment_μB": 0, "film's_strain_energy_eV": 16.4, "atoms_within_3.6_Å_of_the_guest_xyz": "O 1.16 0.79 -0.93; O -1.38 0.31 -1.02; O 0.93 0.42 1.72; O -0.14 -1.78 -1.02; O -0.93 -1.56 1.27; O 2.04 -1.40 0.21; O -1.55 0.78 1.81; Ti -0.67 -1.16 -2.83; Ti 2.56 -0.58 1.80; Ti -2.16 -2.34 -0.22; Ti 1.44 -2.89 -0.71; Ti -0.28 1.08 3.24"}, "hops": [{"top_eV": 2.16, "neighbours_at_the_top_Å": "O 1.70, O 1.70, O 1.89, O 1.90, O 2.69", "next_site_eV": 1.05, "neighbours_there_Å": "O 1.76, O 1.77, O 1.92, O 2.00, O 2.03, O 2.17", "guest_moves_Å": 2.5, "film's_largest_move_Å": 1.5, "lesser_sites_passed": 1}, {"top_eV": 4.35, "top_is": "the highest point of a pull or a band, as no saddle converged", "neighbours_at_the_top_Å": "O 1.74, O 1.80, O 1.90, O 1.95, O 2.08, O 2.40", "next_site_eV": 2.46, "neighbours_there_Å": "O 1.74, O 1.77, O 1.80, O 1.96, O 1.97", "guest_moves_Å": 3.3, "film's_largest_move_Å": 3.1, "lesser_sites_passed": 2}, {"top_eV": 4.03, "top_is": "the highest point of a pull or a band, as no saddle converged", "neighbours_at_the_top_Å": "O 1.75, O 1.83, O 1.85, O 1.96, O 2.09, O 2.32", "next_site_eV": 2.65, "neighbours_there_Å": "O 1.74, O 1.76, O 1.86, O 1.93, O 2.07", "guest_moves_Å": 0.6, "film's_largest_move_Å": 1.9, "lesser_sites_passed": 1}, {"top_eV": 4.62, "neighbours_at_the_top_Å": "O 1.72, O 1.75, O 1.91, O 2.02, O 2.20, O 2.38", "next_site_eV": 3.11, "neighbours_there_Å": "O 1.76, O 1.77, O 1.89, O 1.89, O 2.05, O 2.74", "guest_moves_Å": 2.8, "film's_largest_move_Å": 2.6, "lesser_sites_passed": 2}, {"top_eV": 4.75, "top_is": "the highest point of a pull or a band, as no saddle converged", "neighbours_at_the_top_Å": "O 1.68, O 1.75, O 2.00, O 2.06, O 2.22, O 2.48, O 2.51", "next_site_eV": 1.7, "neighbours_there_Å": "O 1.66, O 1.78, O 1.89, O 1.91, O 2.36", "guest_moves_Å": 2.4, "film's_largest_move_Å": 2.3, "lesser_sites_passed": 9}, {"top_eV": 4.68, "neighbours_at_the_top_Å": "O 1.76, O 1.83, O 1.86, O 2.06, O 2.09, O 2.10", "next_site_eV": 3.43, "neighbours_there_Å": "O 1.76, O 1.80, O 1.83, O 2.07, O 2.11, O 2.15", "guest_moves_Å": 1.5, "film's_largest_move_Å": 1.5}], "film's_bonds_changed_at_the_end": {"broken": {"Ti–O": 25}, "made": {"Ti–O": 30}}, "lasting_change_in_the_film_eV": 2.44}}, "cell 2": {"search": "272 pulls and 11 bands met 262 sites and 20 converged saddles, in 18,608 force calls, of which the last 2,703 gained little or nothing.", "barrier_eV": {"r²SCAN": 3.64, "r²SCAN+rVV10": 3.6, "PBEsol": 3.12, "HSE06": 3.67, "DD-PBE0": 3.66}, "r²SCAN": {"lowest_site": {"film's_bonds_changed": {"broken": {"Ti–O": 37}, "made": {"Ti–O": 36}}, "neighbours_Å": "O 1.72, O 1.78, O 1.80, O 1.86, O 2.43, O 2.61", "guest's_Bader_charge_e": 2.85, "cell's_moment_μB": 0, "lowest_empty_level": {"over_the_film's_valence_edge_eV": 2.14, "share_on_the_guest": 0.41}, "film's_strain_energy_eV": 13.35, "atoms_within_3.6_Å_of_the_guest_xyz": "O 0.39 -1.31 -1.04; O -0.53 1.36 -1.01; O -1.57 -0.49 0.72; O 1.29 -0.24 1.32; O -0.22 1.61 1.81; O 1.97 0.97 -1.41; Ti 0.60 1.56 -2.61; Ti -1.90 1.01 2.30; O -1.83 -1.38 -2.29; Ti 1.55 1.20 2.76; O 1.29 3.20 0.42; O -1.23 -0.56 3.21; Ti -0.33 -2.71 -2.32; Ti 2.34 -1.84 2.02"}, "highest_top": {"distance_from_the_lowest_site_Å": 2.0, "film's_bonds_changed_since_then": {"broken": {"Ti–O": 30}, "made": {"Ti–O": 28}}, "neighbours_Å": "O 1.73, O 1.86, O 1.94, O 1.97, O 2.21, O 2.23, O 2.56, O 2.63", "guest's_Bader_charge_e": 2.74, "cell's_moment_μB": 0, "lowest_empty_level": {"over_the_film's_valence_edge_eV": 1.89, "share_on_the_guest": 0.44}, "film's_strain_energy_eV": 13.88, "atoms_within_3.6_Å_of_the_guest_xyz": "O -0.23 1.71 0.05; O -1.61 -0.17 -0.91; O 0.46 -0.86 -1.67; O 1.89 0.47 -0.32; O 1.22 -1.28 1.33; O -1.38 0.15 1.75; O -0.91 -2.14 1.06; O 0.70 1.12 2.28; Ti 0.07 -0.64 2.74; Ti 2.20 2.01 0.89; Ti -1.26 2.17 1.90; Ti 2.22 -0.33 -2.22; Ti -2.42 -2.08 -0.11; Ti -1.33 -0.69 -2.83; Ti 0.84 -3.30 0.93; O -1.83 -2.50 -1.82"}, "hops": [{"top_eV": 3.17, "neighbours_at_the_top_Å": "O 1.80, O 1.83, O 1.84, O 1.91, O 1.97, O 2.46", "next_site_eV": 1.44, "neighbours_there_Å": "O 1.72, O 1.85, O 1.88, O 1.92, O 2.09, O 2.14", "guest_moves_Å": 1.4, "film's_largest_move_Å": 3.3, "lesser_sites_passed": 10}, {"top_eV": 2.8, "neighbours_at_the_top_Å": "O 1.82, O 1.82, O 1.83, O 1.87, O 2.17, O 2.17", "next_site_eV": 1.55, "neighbours_there_Å": "O 1.75, O 1.80, O 1.87, O 1.87, O 2.03, O 2.76", "guest_moves_Å": 1.4, "film's_largest_move_Å": 1.6, "lesser_sites_passed": 2}, {"top_eV": 3.64, "top_is": "the highest point of a pull or a band, as no saddle converged", "neighbours_at_the_top_Å": "O 1.73, O 1.86, O 1.94, O 1.97, O 2.21, O 2.23, O 2.56, O 2.63", "next_site_eV": 1.17, "neighbours_there_Å": "O 1.71, O 1.81, O 1.85, O 1.87, O 2.21, O 2.58", "guest_moves_Å": 1.6, "film's_largest_move_Å": 3.3, "lesser_sites_passed": 1}, {"top_eV": 3.04, "top_is": "the highest point of a pull or a band, as no saddle converged", "neighbours_at_the_top_Å": "O 1.70, O 1.86, O 1.87, O 1.90, O 2.14, O 2.35, O 2.68", "next_site_eV": 0.18, "neighbours_there_Å": "O 1.70, O 1.82, O 1.89, O 1.98, O 2.03, O 2.33", "guest_moves_Å": 3.7, "film's_largest_move_Å": 3.0, "lesser_sites_passed": 3}, {"top_eV": 3.19, "top_is": "the highest point of a pull or a band, as no saddle converged", "neighbours_at_the_top_Å": "O 1.68, O 1.73, O 1.86, O 1.91, O 2.48", "next_site_eV": 0.93, "neighbours_there_Å": "O 1.69, O 1.85, O 1.87, O 1.87, O 2.05, O 2.70", "guest_moves_Å": 1.7, "film's_largest_move_Å": 1.5, "lesser_sites_passed": 1}, {"top_eV": 2.92, "top_is": "the highest point of a pull or a band, as no saddle converged", "neighbours_at_the_top_Å": "O 1.75, O 1.77, O 1.92, O 1.99, O 2.03, O 2.19", "next_site_eV": 1.1, "neighbours_there_Å": "O 1.70, O 1.79, O 1.80, O 1.80, O 2.33", "guest_moves_Å": 2.9, "film's_largest_move_Å": 2.6}], "film's_bonds_changed_at_the_end": {"broken": {"Ti–O": 42}, "made": {"Ti–O": 39}}, "lasting_change_in_the_film_eV": -0.08}}, "cell 3": {"search": "490 pulls and 30 bands met 427 sites and 23 converged saddles, in 32,193 force calls, of which the last 9,670 gained little or nothing.", "barrier_eV": {"r²SCAN": 4.27, "r²SCAN+rVV10": 4.29, "PBEsol": 3.74, "HSE06": 4.29, "DD-PBE0": 4.21}, "r²SCAN": {"lowest_site": {"film's_bonds_changed": {"broken": {"Ti–O": 51}, "made": {"Ti–O": 48}}, "neighbours_Å": "O 1.73, O 1.77, O 1.96, O 1.98, O 2.12, O 2.19", "guest's_Bader_charge_e": 2.87, "cell's_moment_μB": 0, "lowest_empty_level": {"over_the_film's_valence_edge_eV": 1.8, "share_on_the_guest": 0.49}, "film's_strain_energy_eV": 11.39, "atoms_within_3.6_Å_of_the_guest_xyz": "O 0.19 -1.38 -1.02; O 1.47 -0.18 0.97; O -0.94 -1.29 1.14; O -1.20 1.52 0.42; O 1.02 1.67 -0.82; O -1.02 0.66 -1.82; Ti -0.73 2.63 -1.33; O -0.74 0.40 3.05; O 2.79 -1.32 -1.03; O -2.38 -1.62 -1.54; Ti 2.57 -1.98 0.89; O -3.13 0.02 1.54; Ti -0.97 -2.91 -1.79; Ti -0.52 -3.20 1.53; Ti 0.02 0.55 -3.55; Ti -2.09 -1.03 2.73"}, "highest_top": {"distance_from_the_lowest_site_Å": 1.4, "film's_bonds_changed_since_then": {"broken": {"Ti–O": 28}, "made": {"Ti–O": 32}}, "neighbours_Å": "O 1.73, O 1.75, O 1.75, O 1.84", "guest's_Bader_charge_e": 2.77, "cell's_moment_μB": 0, "film's_strain_energy_eV": 16.72, "atoms_within_3.6_Å_of_the_guest_xyz": "O -0.76 -1.32 -0.83; O 1.73 0.04 -0.26; O -0.57 0.00 1.66; O -0.27 1.63 -0.81; Ti 1.68 2.20 -0.62; O 1.25 -2.23 1.33; O -2.49 0.50 -1.48; O 1.50 2.33 1.34; O -2.72 1.42 0.67; Ti -3.25 -0.38 0.29; O -2.60 -1.59 1.47; Ti 2.68 -2.15 0.47; O 2.25 -2.15 -1.58; O 0.37 -0.30 -3.53; Ti -2.47 2.40 -1.04"}, "hops": [{"top_eV": 2.78, "top_is": "the highest point of a pull or a band, as no saddle converged", "neighbours_at_the_top_Å": "O 1.68, O 1.92, O 1.99, O 2.01, O 2.10, O 2.27, O 2.37", "next_site_eV": 0.2, "neighbours_there_Å": "O 1.72, O 1.77, O 1.95, O 2.02, O 2.07, O 2.23", "guest_moves_Å": 0.1, "film's_largest_move_Å": 0.5, "lesser_sites_passed": 3}, {"top_eV": 3.78, "neighbours_at_the_top_Å": "O 1.74, O 1.74, O 1.90, O 1.92, O 2.24, O 2.36", "next_site_eV": 1.62, "neighbours_there_Å": "O 1.76, O 1.77, O 1.81, O 1.96, O 2.06, O 2.79", "guest_moves_Å": 1.0, "film's_largest_move_Å": 2.9, "lesser_sites_passed": 3}, {"top_eV": 3.7, "top_is": "the highest point of a pull or a band, as no saddle converged", "neighbours_at_the_top_Å": "O 1.75, O 1.75, O 1.90, O 1.97, O 2.18, O 2.28", "next_site_eV": 1.88, "neighbours_there_Å": "O 1.75, O 1.76, O 1.79, O 2.00, O 2.05", "guest_moves_Å": 0.2, "film's_largest_move_Å": 1.1, "lesser_sites_passed": 1}, {"top_eV": 4.27, "top_is": "the highest point of a pull or a band, as no saddle converged", "neighbours_at_the_top_Å": "O 1.73, O 1.75, O 1.75, O 1.84", "next_site_eV": 1.31, "neighbours_there_Å": "O 1.70, O 1.77, O 1.85, O 1.94, O 2.25, O 2.27", "guest_moves_Å": 3.6, "film's_largest_move_Å": 4.1, "lesser_sites_passed": 1}, {"top_eV": 3.12, "top_is": "the highest point of a pull or a band, as no saddle converged", "neighbours_at_the_top_Å": "O 1.73, O 1.73, O 1.85, O 1.87, O 2.66", "next_site_eV": 0.87, "neighbours_there_Å": "O 1.76, O 1.78, O 1.88, O 1.96, O 2.09, O 2.20", "guest_moves_Å": 3.1, "film's_largest_move_Å": 2.7, "lesser_sites_passed": 6}, {"top_eV": 4.23, "neighbours_at_the_top_Å": "O 1.75, O 1.76, O 1.77, O 1.85, O 2.69", "next_site_eV": 2.82, "neighbours_there_Å": "O 1.79, O 1.79, O 1.85, O 1.87, O 1.99", "guest_moves_Å": 4.0, "film's_largest_move_Å": 2.2, "lesser_sites_passed": 9}], "film's_bonds_changed_at_the_end": {"broken": {"Ti–O": 55}, "made": {"Ti–O": 56}}, "lasting_change_in_the_film_eV": 2.26}}}, "doubts": ["Some of these results are doubtful; see the notes after them."], "notes_on_the_results": {"doubts": ["The highest top in cell 1 is the highest point of a pull or a band, as no saddle converged, so it's rough, and more often too high than too low.", "In cell 1 the guest leaves the film damaged, so a lower way probably exists, which may be a collective one.", "The highest top in cell 2 is the highest point of a pull or a band, as no saddle converged, so it's rough, and more often too high than too low.", "The highest top in cell 3 is the highest point of a pull or a band, as no saddle converged, so it's rough, and more often too high than too low.", "In cell 3 the guest leaves the film damaged, so a lower way probably exists, which may be a collective one."]}, "run_times": ["further relaxations at one charge, in r²SCAN at the searches' cutoff, in our DFT code, 3 runs (109 atoms): 89 to 108 s each on one H200.", "a stretch of the search for hops, in r²SCAN at the searches' cutoff, in our DFT code, 6 runs (109 atoms): 347 to 1,473 s each on one H200.", "searches for saddles and their ends with a learned potential, and not DFT, 6 runs (109 atoms): 781 to 1,065 s each on one shared H100.", "bands that could complete a lower chain, in r²SCAN at the searches' cutoff, in our DFT code (109 atoms): 46 s on one H100.", "a stretch of the search for hops, in r²SCAN at the searches' cutoff, in our DFT code, 2 runs (109 atoms): 836 to 2,037 s each on one H100.", "single points in r²SCAN, with the search for lower states, in our DFT code, 12 runs (108 to 109 atoms): 226 to 1,477 s each on 8 vCPUs (AMD EPYC, AMD EPYC 9755, Intel Xeon).", "single points in r²SCAN, then r²SCAN+rVV10, then PBEsol, with the search for lower states, in our DFT code, 8 runs (109 atoms): 105 to 240 s each on 8 vCPUs (AMD EPYC, AMD EPYC 9755, Intel Xeon).", "single points in HSE06, then DD-PBE0, with the search for lower states, in our DFT code, 3 runs (109 atoms): 14 to 17 s each on one H200.", "single points in HSE06, then DD-PBE0, with the search for lower states, in our DFT code, 5 runs (109 atoms): 16 to 21 s each on one H100.", "relaxations of the film with the guest taken out, in r²SCAN at the searches' cutoff, in our DFT code, 3 runs (108 atoms): 383 to 628 s each on 4 vCPUs (AMD EPYC, AMD EPYC 9755).", "single point with r²SCAN, then the RPA, in our DFT code (109 atoms): 30 s on one H200.", "single point with r²SCAN, then the RPA, in our DFT code, 2 runs (109 atoms): 32 to 34 s each on one H100."]}